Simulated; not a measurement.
{"formula": "Ir2NbGa", "space_group": "P4/mmm", "property": "relaxed structure and formation energy", "method": {"name": "r²SCAN", "program": "our DFT code", "known_error": "On alloys and other crystals with few anions or none in our tests, it missed measured formation enthalpies by 0.05 eV per atom and volumes by 1.5% on average. Its competing phases and elements may have used any of our builds. Put on one zero, their energies agreed within 0.13 meV per atom in nine of ten, but about one magnetic run in fifty ended in another state."}, "notes": ["A learned potential took the relaxation's first steps, and DFT finished it. No distortion of lower symmetry was looked for, except any that an order of spins or orbitals brings, so the crystal may be unstable against one.", "The values with spin–orbit coupling rest on a further run, with no atom moved. All the others leave it out. In our tests on six compounds, our DFT code and VASP differed by 0.01 eV per atom on average in the coupling's effect on the formation energy.", "The hull is built from a list of measured and predicted phases of these elements, in the same method. Most of those were relaxed by a learned potential and then loosely by DFT, which in a few left the potential's cell as it was.", "In our tests the cohesive energies of 22 transition metals missed by 0.4 eV per atom on average, and a compound carries its elements' errors in proportion.", "The states at the Fermi level are averaged over about 0.1 eV.", "The formation energy is relative to fcc Ir, bcc Nb and α-Ga.", "Our list of phases has no other structure of this formula, so none was compared."], "values": {"formation_energy_eV_per_atom": -0.614, "energy_above_hull_meV_per_atom": 23, "cohesive_energy_eV_per_atom": 6.49, "band_gap_eV": 0.0, "states_at_fermi_level_per_eV_per_atom": 0.39, "unenhanced_sommerfeld_coefficient_mJ_per_K2_per_mol_of_atoms": 0.92, "density_g_per_cm3": 15.33, "volume_Å3_per_atom": 14.81, "magnetic_order": "none", "formation_energy_with_spin_orbit_eV_per_atom": -0.594, "band_gap_with_spin_orbit_eV": 0.0, "states_at_fermi_level_with_spin_orbit_per_eV_per_atom": 0.4, "dimensions_of_bonding": 3, "is_polar": false, "nearest_neighbours_Å": {"Ir–Ga": 2.61, "Ir–Nb": 2.8}, "neighbours": {"Ir": "4 Ga at 2.61 Å, 4 Nb at 2.80 Å and 4 Ir at 2.90 Å", "Nb": "8 Ir at 2.80 Å and 4 Nb at 2.90 Å [cuboctahedron]", "Ga": "8 Ir at 2.61 Å and 4 Ga at 2.90 Å [distorted cuboctahedron]"}, "shortest_distances_of_other_pairs_Å": {"Nb–Ga": 3.53}, "lowest_mixture_of_other_formulas": [{"formula": "NbIrGa", "space_group": "P-62m", "share_of_atoms": 0.462, "formation_energy_eV_per_atom": -0.635, "structure_is_from": "OQMD"}, {"formula": "NbIr3", "space_group": "P6_3/mmc", "share_of_atoms": 0.385, "formation_energy_eV_per_atom": -0.687, "structure_is_by_analogy": true}, {"formula": "Ir3Ga5", "space_group": "P-4n2", "share_of_atoms": 0.154, "formation_energy_eV_per_atom": -0.517, "structure_is_from": "the Materials Project"}], "energy_above_that_mixture_meV_per_atom": 23}, "structure": {"cell": {"a": 2.896, "c": 7.062}, "sites": [["Ir", "2g", 0, 0, 0.2706], ["Nb", "1c", 0.5, 0.5, 0], ["Ga", "1d", 0.5, 0.5, 0.5]], "relaxed_in": "r²SCAN", "before_relaxation": {"source": "a calculated one from the Alexandria database", "space_group": "P4/mmm", "cell": {"a": 2.931, "c": 7.086}, "sites": [["Ir", "2g", 0, 0, 0.2696], ["Nb", "1c", 0.5, 0.5, 0], ["Ga", "1d", 0.5, 0.5, 0.5]]}}, "notes_on_the_results": {"notes": ["The NbIr₃ in the mixture lies 9 meV per atom below a measured form, which is in space group Pm-3m (COD 1538111).", "No lower state came from starting with parallel or opposed spins."]}, "run_times": {"relaxation_and_ground_state": ["The learned potential PET-MAD, first guess at the structure, which DFT may not use (4 atoms): 13 s on 4 vCPUs (AMD EPYC).", "Our DFT code, r²SCAN single point, 9 runs: from 3 s (4 atoms, 576 k-points, light settings) to 21 s (8 atoms, 288 k-points, spin-polarised, light settings) on 4 vCPUs, summing to 72 s.", "Our DFT code, r²SCAN relaxation (4 atoms, 648 k-points, 6 steps): 16 s on 4 vCPUs (Intel Xeon).", "Our DFT code, r²SCAN relaxation (4 atoms, 3,468 k-points, 6 steps): 10 s on 16 vCPUs (Intel Xeon).", "Our DFT code, r²SCAN single point with band energies (4 atoms, 726 k-points, bands at 333 k-points): 12 s on 4 vCPUs (Intel Xeon).", "Our DFT code, r²SCAN single point with density of states (4 atoms, 2,304 k-points): 26 s on 4 vCPUs (Intel Xeon).", "Our DFT code, r²SCAN+SOC single point with density of states (4 atoms, 2,304 k-points): 9 s on 16 vCPUs (AMD EPYC).", "Together these used 14 vCPU-minutes."]}}